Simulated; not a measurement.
{"formula": "Au4GaSn", "space_group": "C2/m", "property": "Mössbauer parameters", "of": {"nucleus": "197Au"}, "method": {"name": "r²SCAN", "program": "dft", "known_error": "Those of linear gold(I) were 11 to 38% too small, and those of square-planar gold(III) up to 1.9 mm/s off, most of all where the measured one is near zero."}, "notes": ["Spin–orbit coupling is left out, which can move the gradients at and beside Au and Sn. In our tests it moved some heavy elements' by next to nothing, and Bi's in Bi₂Se₃ by over half."], "values": {"sites": {"Au1": {"isomer_shift_mm_per_s": null, "quadrupole_splitting_mm_per_s": 1.62, "Vzz_1e21_V_per_m2": 15.2, "asymmetry": 0.11, "Vzz_axis": "towards a neighbouring Sn"}, "Au2": {"isomer_shift_mm_per_s": null, "quadrupole_splitting_mm_per_s": 0.99, "Vzz_1e21_V_per_m2": 9.04, "asymmetry": 0.43, "Vzz_axis": "at 35° to its shortest bond (to Ga)"}}}, "structure": {"cell": {"a": 7.656, "b": 4.655, "c": 7.311, "beta": 113.03}, "sites": [["Au", "4i", 0.2993, 0, 0.3435], ["Au", "4i", 0.3021, 0, 0.907], ["Ga", "2a", 0, 0, 0], ["Sn", "2c", 0, 0, 0.5]], "relaxed_in": "r²SCAN", "starting_structure": "a calculated one from the Alexandria database"}, "ground_state": {"method": "r²SCAN", "program": "dft", "energy_above_hull_meV_per_atom": 67, "magnetic_order": "none"}, "notes_on_the_results": {"notes": ["The parameters are for atoms at rest. Velocities are for the γ ray of 77.3 keV. The splitting has the sign of eQVzz, for the ground level's tabulated quadrupole moment Q of +547 mb (Stone, IAEA, INDC(NDS)-0833, 2021). A site's number counts its element's sites in the structure's order.", "At Au1 the isomer shift comes out as +2.15 mm/s.", "At Au2 the isomer shift comes out as +1.44 mm/s.", "By Löwdin's projections in the DFT code, Au1's d orbitals hold 9.69 electrons, and dxy + dx²−y² − (dxz + dyz)/2 − dz² is −0.06, with z along the axis of Vzz; Au2's d orbitals hold 9.68 electrons, and dxy + dx²−y² − (dxz + dyz)/2 − dz² is −0.04, with z along the axis of Vzz. These counts move charge from anions to cations, so they compare only between sites with like neighbours, and to about 0.03 electron. A positive imbalance makes Vzz more positive, but uneven p orbitals, which aren't counted, often outweigh it.", "The isomer shift is against a source in Pt, from the density at the nucleus by a straight line that is fitted to the measured shifts of 12 sites. It misses those by nearly a fifth of their range, so the shift isn't given as a value."]}, "run_times": {"this_property": ["r²SCAN single point with electric field gradients (6 atoms, 3,240 k-points): 23 s on 16 vCPUs (AMD EPYC).", "r²SCAN single point with electric field gradients on a coarser k-mesh as a check (6 atoms, 1,568 k-points): 1.8 min on 4 vCPUs (Intel Xeon).", "r²SCAN single point (6 atoms, 756 k-points): 58 s on 4 vCPUs (Intel Xeon).", "Together these used 17 vCPU-minutes."]}}